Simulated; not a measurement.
{"material": "Hf on ZnSe(110)", "family": "semiconductors under one contact", "design": {"semiconductor": "ZnSe", "face": "(110)", "contact": "Hf"}, "name": "Hf on ZnSe(110)", "semiconductor": "ZnSe", "semiconductor_face": "(110)", "contact": "Hf", "contact_structure": "hcp", "contact_space_group": "P6_3/mmc", "spin": "none, so any magnetic order is left out", "terminating_element": null, "segregated_element": null, "method": "Periodic cells of alternating semiconductor and contact, each with two interfaces and its own orientation of the contact, which takes the strain. The learned potential PET-MAD chose each cell's endings and arrangement. Our DFT code then relaxed all but the semiconductor's middle in r²SCAN (PAW, 480 eV). A barrier joins r²SCAN's Fermi level to the bulk's HSE06 band edges through the electrostatic potential in that middle, with spin–orbit coupling in the valence edge. It and the interface energy are means of the cell's two interfaces. The interface energy is against the bulk semiconductor and the strained contact, whose strain energy is the learned potential's, at the chemical potentials given, which are in the middle of any range that is left free, and against the pure element for any added atoms. That with no reservoir has each cell at the potentials that favour it least, of those that the two crystals allow. A relaxation has settled once its forces are under 0.12 eV/Å and the next step promises under 0.03 eV, or once they are under 0.35 eV/Å and two steps have gained under 0.03 eV.", "check_against_measurements": {"summary": "The calculated electron barriers were compared with 84 published values, for cleanly laid metals and a few silicides on 16 semiconductors, and their difference between two semiconductors under one contact was 0.42 eV off (root mean square), or 0.38 eV without two partly finished cases. Diamond, SiC, GaN and ZnO were then set aside, as their barriers had been 0.6 to 1.2 eV off in separate checks of changing the contact, and on the other eleven it was 0.30 eV off, against 0.58 eV for predicting none, with barriers that were 0.16 eV too low on average, and nearly 0.4 eV on ZnS, ZnTe and CdTe. The difference between two contacts on one III–V crystal was worse than predicting none, and so was that between two nitrides or other such compounds on Si or Ge. On Ge, counting a later comparison, six of the seven contacts that were calculated under 0.35 eV measure 0.49 to 0.60. The ordered alloys, InAs, GaSb, AlSb, AlP, BP, BAs, BeTe, CdSe, the polar faces of CdS, compound contacts on any of these but Si and Ge, hole barriers, interface energies and the effect of changing the face are unchecked.", "properties": {"electron barrier": {"bar": "missed, with an error in a change of 0.42 eV, against a bar of 0.40 and 1.50 for predicting no change, once two partly finished cases are counted", "least_change_taken_as_resolved": "0.45 eV"}}, "failed": {"a barrier's change between two contacts on one III–V crystal": "an error in a change of 0.22 eV, against a bar of 0.40 and 0.17 for predicting no change", "a barrier's change between two nitrides or other such compounds on Si or Ge": "an error in a change of 0.36 eV, against a bar of 0.40 and 0.26 for predicting no change"}}, "notes": ["every interface is clean and at 0 K; the search lets the outer 3 to 4 Å of each crystal mix, which for a reactive metal can take up most or all of the contact, as that may be only 11 Å thick", "the search is short and can miss the lowest arrangement, and the barriers have no image lowering or band bending", "the k-mesh is shifted to leave out the zone's centre, so states at a band's very edge aren't sampled; a negative barrier means that the Fermi level lies in the band, and its size is rough", "VASP supplied the band edges' small steps from the k-mesh to the true extrema, and the spin–orbit shift"], "caution": "Some of these results are doubtful; see the notes after them.", "electron_barrier_eV": 0.51, "hole_barrier_eV": 1.78, "hse06_band_gap_eV": 2.29, "interface_energy_J_per_m2": -0.24, "interface_energy_with_no_reservoir_J_per_m2": 0.4, "values_are": "means over the cells", "cells_without_a_result": 0, "barrier_standard_error_eV": 0.13, "barrier_standard_error_is": "from these cells' scatter", "chemical_potentials_against_the_elements_eV": {"Zn": -0.85, "Se": -0.85, "Hf": 0.0}, "cells": [{"contact_face": "(10-11)", "contact_strains_percent": [0.2, -1.5], "area_angstrom2": 90.8, "formula": "Hf58Se60Zn52", "electron_barrier_eV": 0.37, "hole_barrier_eV": 1.92, "interface_energy_J_per_m2": -0.29, "k_mesh": [4, 4, 1], "largest_force_eV_per_angstrom": 0.061, "relaxation_settled": true, "thickest_mixed_layer_angstrom": 2.7, "contact_atoms": 58, "contact_atoms_over_3.6_angstrom_from_the_semiconductors": 28, "structure_from_the_learned_potential": {"lattice_angstrom": [[8.015, 5.667, 0.0], [-8.015, 5.667, 0.0], [-5.184, 0.835, 42.697]], "species": ["Hf", "Hf", "Hf", "Hf", "Hf", "Hf", "Hf", "Hf", "Hf", "Hf", "Hf", "Se", "Hf", "Hf", "Hf", "Hf", "Hf", "Hf", "Hf", "Hf", "Se", "Se", "Se", "Zn", "Se", "Se", "Hf", "Zn", "Zn", "Se", "Se", "Se", "Zn", "Zn", "Se", "Zn", "Se", "Se", "Se", "Zn", "Se", "Zn", "Zn", "Zn", "Zn", "Zn", "Zn", "Zn", "Se", "Se", "Se", "Se", "Se", "Se", "Se", "Se", "Zn", "Zn", "Zn", "Zn", "Se", "Se", "Se", "Se", "Zn", "Zn", "Zn", "Zn", "Se", "Se", "Se", "Se", "Zn", "Zn", "Zn", "Zn", "Se", "Se", "Se", "Se", "Zn", "Zn", "Zn", "Zn", "Se", "Se", "Se", "Se", "Zn", "Zn", "Zn", "Zn", "Se", "Se", "Se", "Se", "Zn", "Zn", "Zn", "Zn", "Se", "Se", "Se", "Se", "Zn", "Zn", "Zn", "Zn", "Se", "Se", "Se", "Se", "Zn", "Zn", "Zn", "Zn", "Zn", "Zn", "Zn", "Se", "Zn", "Se", "Se", "Se", "Se", "Se", "Se", "Se", "Hf", "Hf", "Hf", "Hf", "Hf", "Hf", "Se", "Zn", "Se", "Hf", "Hf", "Zn", "Hf", "Hf", "Hf", "Hf", "Hf", "Hf", "Hf", "Hf", "Hf", "Hf", "Hf", "Hf", "Hf", "Hf", "Hf", "Hf", "Hf", "Hf", "Hf", "Hf", "Hf", "Hf", "Hf", "Hf", "Hf", "Hf", "Hf", "Hf", "Hf", "Hf"], "cartesian_positions_angstrom": [[-0.522, 10.441, -19.411], [4.413, 4.741, -19.407], [-5.231, 4.785, -19.266], [-2.05, 4.791, -19.208], [0.982, 4.79, -19.211], [-2.138, 7.778, -18.916], [-0.469, 2.024, -18.802], [1.22, 7.893, -18.785], [4.423, 7.803, -18.779], [-5.224, 7.765, -18.686], [2.785, 5.775, -17.177], [-0.593, 9.054, -16.989], [-6.971, 5.78, -16.936], [-3.721, 5.82, -16.645], [5.844, 5.967, -16.631], [-0.484, 6.23, -16.577], [-1.872, 3.427, -16.508], [1.182, 3.334, -16.504], [-3.433, 8.854, -16.261], [3.122, 8.487, -16.025], [-5.597, 5.012, -14.857], [1.562, 6.705, -14.726], [-2.228, 7.094, -14.555], [-0.493, 10.939, -14.465], [5.23, 7.617, -14.377], [2.539, 2.902, -14.321], [3.716, 5.355, -14.297], [-0.312, 4.475, -14.296], [-2.022, 8.336, -12.216], [-0.072, 9.866, -12.194], [-3.989, 4.412, -12.035], [-0.038, 4.154, -11.936], [-2.163, 2.912, -11.866], [2.121, 2.957, -11.852], [4.182, 4.354, -11.854], [2.06, 8.845, -11.673], [-2.017, 7.104, -10.096], [1.987, 7.073, -10.047], [-6.014, 7.032, -10.051], [-0.024, 11.28, -10.106], [6.044, 7.084, -9.997], [-0.05, 5.697, -9.997], [-3.976, 5.629, -9.968], [4.049, 5.742, -9.842], [1.981, 2.796, -8.023], [-1.988, 8.492, -8.026], [1.995, 8.494, -7.996], [-1.984, 2.85, -7.98], [0.003, 9.923, -8.062], [0.011, 4.263, -8.028], [-4.006, 4.231, -7.987], [3.994, 4.211, -7.983], [2.004, 7.084, -6.011], [-2.004, 7.084, -6.011], [-2.004, 1.417, -6.011], [2.004, 1.417, -6.011], [-4.007, 5.667, -6.011], [0.0, 0.0, -6.011], [0.0, 5.667, -6.011], [4.007, 5.667, -6.011], [-4.007, 4.25, -4.007], [0.0, 9.918, -4.007], [0.0, 4.25, -4.007], [4.007, 4.25, -4.007], [-2.004, 8.501, -4.007], [2.004, 2.834, -4.007], [2.004, 8.501, -4.007], [-2.004, 2.834, -4.007], [-2.004, 7.084, -2.004], [2.004, 1.417, -2.004], [2.004, 7.084, -2.004], [-2.004, 1.417, -2.004], [0.0, 0.0, -2.004], [4.007, 5.667, -2.004], [-4.007, 5.667, -2.004], [0.0, 5.667, -2.004], [0.0, 9.918, 0.0], [4.007, 4.25, 0.0], [-4.007, 4.25, 0.0], [0.0, 4.25, 0.0], [2.004, 2.834, 0.0], [-2.004, 2.834, 0.0], [-2.004, 8.501, 0.0], [2.004, 8.501, 0.0], [2.004, 1.417, 2.004], [-2.004, 1.417, 2.004], [-2.004, 7.084, 2.004], [2.004, 7.084, 2.004], [4.007, 5.667, 2.004], [0.0, 5.667, 2.004], [0.0, 0.0, 2.004], [-4.007, 5.667, 2.004], [4.007, 4.25, 4.007], [0.0, 4.25, 4.007], [0.0, 9.918, 4.007], [-4.007, 4.25, 4.007], [-2.004, 2.834, 4.007], [2.004, 8.501, 4.007], [2.004, 2.834, 4.007], [-2.004, 8.501, 4.007], [-2.004, 1.417, 6.011], [2.004, 7.084, 6.011], [2.004, 1.417, 6.011], [-2.004, 7.084, 6.011], [0.0, 5.667, 6.011], [-4.007, 5.667, 6.011], [4.007, 5.667, 6.011], [0.0, 0.0, 6.011], [-3.98, 4.127, 7.905], [4.028, 4.236, 8.002], [-0.024, 4.249, 8.034], [-0.024, 9.951, 8.071], [1.947, 8.545, 7.94], [1.994, 2.87, 7.994], [-1.997, 8.476, 8.032], [-1.942, 2.705, 8.098], [-4.066, 5.811, 9.522], [4.185, 5.761, 9.856], [-0.039, 5.672, 9.991], [2.044, 7.058, 9.926], [-0.03, 11.414, 10.046], [-5.982, 7.21, 10.079], [-2.072, 7.079, 10.124], [6.051, 7.21, 10.251], [-4.598, 4.658, 11.842], [4.113, 4.286, 11.961], [-0.071, 9.807, 12.056], [0.414, 4.522, 12.145], [-3.982, 7.281, 12.207], [2.023, 8.199, 12.299], [-6.431, 5.937, 13.636], [4.326, 6.36, 13.744], [2.335, 3.638, 13.933], [-2.169, 9.164, 13.908], [-2.262, 6.284, 14.039], [1.018, 6.206, 14.03], [-0.972, 1.021, 14.122], [-0.926, 3.769, 14.24], [-4.028, 3.876, 14.322], [0.757, 9.042, 14.648], [-4.252, 7.263, 15.623], [2.474, 7.338, 15.991], [0.776, 1.881, 16.128], [-0.829, 7.372, 16.115], [5.475, 7.586, 16.225], [4.018, 4.683, 16.348], [-0.86, 10.533, 16.391], [-5.739, 4.839, 16.544], [0.775, 4.792, 16.598], [-2.445, 4.863, 16.695], [2.381, 3.026, 18.54], [-0.863, 3.021, 18.586], [-2.413, 8.685, 18.481], [0.721, 8.691, 18.489], [3.928, 8.754, 18.601], [2.415, 6.098, 18.907], [-0.846, 6.101, 19.0], [5.555, 6.051, 18.925], [-7.3, 6.072, 18.95], [-4.088, 6.142, 18.929], [3.981, 4.308, 20.979], [0.765, 4.314, 20.937], [-0.856, 9.969, 21.005], [-5.667, 4.352, 20.993], [-2.491, 4.331, 20.987], [3.989, 7.374, 21.388], [0.792, 7.39, 21.31], [-0.847, 1.7, 21.383], [-5.673, 7.386, 21.409], [-2.481, 7.356, 21.456]]}, "structure_relaxed_in_r2scan": {"lattice_angstrom": [[8.015, 5.667, 0.0], [-8.015, 5.667, 0.0], [-5.202, 0.883, 42.663]], "species": ["Hf", "Hf", "Hf", "Hf", "Hf", "Hf", "Hf", "Hf", "Hf", "Hf", "Hf", "Se", "Hf", "Hf", "Hf", "Hf", "Hf", "Hf", "Hf", "Hf", "Se", "Se", "Se", "Zn", "Se", "Se", "Hf", "Zn", "Zn", "Se", "Se", "Se", "Zn", "Zn", "Se", "Zn", "Se", "Se", "Se", "Zn", "Se", "Zn", "Zn", "Zn", "Zn", "Zn", "Zn", "Zn", "Se", "Se", "Se", "Se", "Se", "Se", "Se", "Se", "Zn", "Zn", "Zn", "Zn", "Se", "Se", "Se", "Se", "Zn", "Zn", "Zn", "Zn", "Se", "Se", "Se", "Se", "Zn", "Zn", "Zn", "Zn", "Se", "Se", "Se", "Se", "Zn", "Zn", "Zn", "Zn", "Se", "Se", "Se", "Se", "Zn", "Zn", "Zn", "Zn", "Se", "Se", "Se", "Se", "Zn", "Zn", "Zn", "Zn", "Se", "Se", "Se", "Se", "Zn", "Zn", "Zn", "Zn", "Se", "Se", "Se", "Se", "Zn", "Zn", "Zn", "Zn", "Zn", "Zn", "Zn", "Se", "Zn", "Se", "Se", "Se", "Se", "Se", "Se", "Se", "Hf", "Hf", "Hf", "Hf", "Hf", "Hf", "Se", "Zn", "Se", "Hf", "Hf", "Zn", "Hf", "Hf", "Hf", "Hf", "Hf", "Hf", "Hf", "Hf", "Hf", "Hf", "Hf", "Hf", "Hf", "Hf", "Hf", "Hf", "Hf", "Hf", "Hf", "Hf", "Hf", "Hf", "Hf", "Hf", "Hf", "Hf", "Hf", "Hf", "Hf", "Hf"], "cartesian_positions_angstrom": [[-0.519, 10.428, -19.458], [4.446, 4.689, -19.368], [-5.195, 4.761, -19.272], [-2.052, 4.718, -19.278], [0.969, 4.773, -19.172], [-2.11, 7.752, -18.929], [-0.434, 2.014, -18.822], [1.213, 7.872, -18.805], [4.448, 7.781, -18.781], [-5.264, 7.77, -18.727], [2.787, 5.754, -17.147], [-0.576, 9.013, -17.015], [-6.986, 5.685, -16.969], [-3.719, 5.765, -16.674], [5.81, 6.044, -16.618], [-0.458, 6.257, -16.565], [-1.8, 3.454, -16.507], [1.24, 3.306, -16.492], [-3.411, 8.841, -16.268], [3.301, 8.451, -15.991], [-5.634, 4.98, -14.876], [1.567, 6.749, -14.691], [-2.242, 7.045, -14.525], [-0.597, 10.831, -14.521], [5.302, 7.626, -14.312], [2.564, 2.914, -14.281], [3.71, 5.335, -14.318], [-0.207, 4.554, -14.293], [-2.062, 8.334, -12.282], [-0.098, 9.868, -12.206], [-4.008, 4.429, -12.016], [-0.053, 4.152, -11.926], [-2.185, 2.915, -11.9], [2.128, 2.983, -11.843], [4.169, 4.374, -11.833], [2.037, 8.86, -11.697], [-2.031, 7.118, -10.092], [1.985, 7.086, -10.04], [-6.026, 7.034, -10.034], [-0.043, 11.28, -10.138], [6.038, 7.103, -9.986], [-0.062, 5.713, -10.027], [-3.982, 5.638, -9.966], [4.048, 5.751, -9.854], [1.968, 2.802, -8.036], [-1.994, 8.497, -8.046], [1.985, 8.499, -8.01], [-1.979, 2.863, -7.989], [-0.005, 9.934, -8.057], [0.009, 4.281, -8.024], [-4.01, 4.231, -7.973], [3.987, 4.219, -7.973], [2.004, 7.084, -6.011], [-2.004, 7.084, -6.011], [-2.004, 1.417, -6.011], [2.004, 1.417, -6.011], [-4.007, 5.667, -6.011], [0.0, 0.0, -6.011], [0.0, 5.667, -6.011], [4.007, 5.667, -6.011], [-4.007, 4.25, -4.007], [0.0, 9.918, -4.007], [0.0, 4.25, -4.007], [4.007, 4.25, -4.007], [-2.004, 8.501, -4.007], [2.004, 2.834, -4.007], [2.004, 8.501, -4.007], [-2.004, 2.834, -4.007], [-2.004, 7.084, -2.004], [2.004, 1.417, -2.004], [2.004, 7.084, -2.004], [-2.004, 1.417, -2.004], [0.0, 0.0, -2.004], [4.007, 5.667, -2.004], [-4.007, 5.667, -2.004], [0.0, 5.667, -2.004], [0.0, 9.918, 0.0], [4.007, 4.25, 0.0], [-4.007, 4.25, 0.0], [0.0, 4.25, 0.0], [2.004, 2.834, 0.0], [-2.004, 2.834, 0.0], [-2.004, 8.501, 0.0], [2.004, 8.501, 0.0], [2.004, 1.417, 2.004], [-2.004, 1.417, 2.004], [-2.004, 7.084, 2.004], [2.004, 7.084, 2.004], [4.007, 5.667, 2.004], [0.0, 5.667, 2.004], [0.0, 0.0, 2.004], [-4.007, 5.667, 2.004], [4.007, 4.25, 4.007], [0.0, 4.25, 4.007], [0.0, 9.918, 4.007], [-4.007, 4.25, 4.007], [-2.004, 2.834, 4.007], [2.004, 8.501, 4.007], [2.004, 2.834, 4.007], [-2.004, 8.501, 4.007], [-2.004, 1.417, 6.011], [2.004, 7.084, 6.011], [2.004, 1.417, 6.011], [-2.004, 7.084, 6.011], [0.0, 5.667, 6.011], [-4.007, 5.667, 6.011], [4.007, 5.667, 6.011], [0.0, 0.0, 6.011], [-3.977, 4.125, 7.898], [4.033, 4.233, 7.986], [-0.018, 4.256, 8.024], [-0.018, 9.948, 8.065], [1.95, 8.537, 7.976], [1.994, 2.865, 8.026], [-1.991, 8.468, 8.061], [-1.93, 2.701, 8.119], [-4.086, 5.808, 9.528], [4.188, 5.735, 9.884], [-0.043, 5.665, 10.019], [2.052, 7.04, 9.935], [-0.012, 11.408, 10.078], [-5.989, 7.219, 10.077], [-2.071, 7.059, 10.104], [6.056, 7.191, 10.235], [-4.622, 4.674, 11.834], [4.125, 4.243, 11.936], [-0.092, 9.8, 12.089], [0.381, 4.503, 12.147], [-3.978, 7.27, 12.233], [2.029, 8.202, 12.303], [-6.448, 5.924, 13.684], [4.309, 6.337, 13.766], [2.363, 3.68, 13.949], [-2.191, 9.21, 13.941], [-2.256, 6.33, 14.048], [1.088, 6.224, 14.026], [-0.969, 1.105, 14.084], [-0.926, 3.871, 14.266], [-4.025, 3.891, 14.299], [0.751, 9.041, 14.646], [-4.302, 7.234, 15.609], [2.506, 7.319, 16.013], [0.736, 1.898, 16.152], [-0.81, 7.383, 16.121], [5.472, 7.584, 16.23], [4.033, 4.671, 16.38], [-0.846, 10.55, 16.415], [-5.747, 4.833, 16.537], [0.756, 4.814, 16.625], [-2.441, 4.852, 16.729], [2.368, 3.05, 18.524], [-0.862, 3.024, 18.595], [-2.397, 8.667, 18.45], [0.723, 8.688, 18.461], [3.922, 8.77, 18.591], [2.419, 6.116, 18.906], [-0.843, 6.098, 19.005], [5.542, 6.043, 18.916], [-7.269, 6.074, 18.972], [-4.097, 6.171, 18.909], [3.989, 4.312, 20.931], [0.765, 4.336, 20.924], [-0.864, 9.984, 20.974], [-5.636, 4.364, 20.968], [-2.512, 4.347, 20.978], [4.008, 7.364, 21.371], [0.765, 7.425, 21.313], [-0.854, 1.713, 21.366], [-5.662, 7.408, 21.369], [-2.487, 7.362, 21.458]]}}, {"contact_face": "(0001)", "contact_strains_percent": [2.3, 0.2], "area_angstrom2": 90.8, "formula": "Hf60Se59Zn51", "electron_barrier_eV": 0.76, "hole_barrier_eV": 1.53, "interface_energy_J_per_m2": -0.25, "rough_electron_barriers_at_the_semiconductors_upper_and_lower_faces_from_the_field_in_its_middle_eV": [0.69, 0.83], "k_mesh": [6, 2, 1], "largest_force_eV_per_angstrom": 0.065, "relaxation_settled": true, "thickest_mixed_layer_angstrom": 0.0, "contact_atoms": 60, "contact_atoms_over_3.6_angstrom_from_the_semiconductors": 40, "structure_from_the_learned_potential": {"lattice_angstrom": [[0.0, 5.667, 0.0], [-16.029, 0.0, 0.0], [0.527, -0.064, 43.608]], "species": ["Hf", "Hf", "Hf", "Hf", "Hf", "Hf", "Hf", "Hf", "Hf", "Hf", "Hf", "Hf", "Hf", "Hf", "Hf", "Hf", "Hf", "Hf", "Hf", "Hf", "Se", "Se", "Se", "Se", "Se", "Se", "Zn", "Zn", "Zn", "Zn", "Se", "Zn", "Se", "Se", "Se", "Se", "Se", "Se", "Zn", "Zn", "Zn", "Zn", "Zn", "Zn", "Zn", "Zn", "Se", "Se", "Se", "Se", "Se", "Se", "Se", "Se", "Zn", "Zn", "Zn", "Zn", "Se", "Se", "Se", "Se", "Zn", "Zn", "Zn", "Zn", "Se", "Se", "Se", "Se", "Zn", "Zn", "Zn", "Zn", "Se", "Se", "Se", "Se", "Zn", "Zn", "Zn", "Zn", "Se", "Se", "Se", "Se", "Zn", "Zn", "Zn", "Zn", "Se", "Se", "Se", "Se", "Zn", "Zn", "Zn", "Zn", "Se", "Se", "Se", "Se", "Zn", "Zn", "Zn", "Zn", "Se", "Se", "Se", "Se", "Zn", "Zn", "Zn", "Zn", "Zn", "Zn", "Zn", "Se", "Se", "Se", "Se", "Zn", "Zn", "Zn", "Se", "Se", "Se", "Se", "Se", "Se", "Hf", "Hf", "Hf", "Hf", "Hf", "Hf", "Hf", "Hf", "Hf", "Hf", "Hf", "Hf", "Hf", "Hf", "Hf", "Hf", "Hf", "Hf", "Hf", "Hf", "Hf", "Hf", "Hf", "Hf", "Hf", "Hf", "Hf", "Hf", "Hf", "Hf", "Hf", "Hf", "Hf", "Hf", "Hf", "Hf", "Hf", "Hf", "Hf", "Hf"], "cartesian_positions_angstrom": [[-5.335, 1.39, -18.922], [-6.964, 4.15, -18.931], [-0.504, 4.195, -18.876], [-14.91, 1.333, -18.878], [-3.733, 4.34, -18.872], [-2.166, 1.501, -18.844], [-8.538, 1.359, -18.862], [-13.292, 4.138, -18.829], [-10.105, 4.132, -18.832], [-11.719, 1.326, -18.808], [-6.89, 0.27, -16.545], [-0.604, 0.483, -16.484], [-14.974, 3.167, -16.442], [-5.288, 3.266, -16.445], [-13.355, 0.295, -16.42], [-10.076, 0.261, -16.396], [-2.245, 3.535, -16.325], [-8.437, 3.173, -16.318], [-11.695, 3.192, -16.298], [-3.674, 0.66, -16.291], [-15.214, 5.018, -14.711], [-6.554, 1.917, -14.588], [-13.436, 2.161, -14.485], [-4.167, 4.579, -14.475], [-1.776, 1.793, -14.423], [-10.024, 2.066, -14.41], [-11.768, 5.155, -14.175], [-8.308, 5.175, -14.175], [-1.507, 2.366, -12.041], [-14.014, 2.969, -11.985], [-7.894, 4.315, -12.02], [-9.903, 3.053, -11.901], [-11.993, 4.342, -11.922], [-0.07, 4.2, -11.892], [-6.017, 1.581, -10.21], [-14.059, 1.401, -10.078], [-9.993, 1.484, -10.043], [-2.054, 1.268, -10.006], [-7.94, 5.76, -10.07], [-11.992, 5.774, -9.937], [0.012, 5.546, -9.906], [-4.235, 0.257, -9.561], [-6.098, 2.759, -8.086], [-13.986, 2.796, -8.034], [-1.982, 2.811, -8.029], [-9.983, 2.867, -8.008], [-8.004, 4.303, -8.048], [-12.017, 4.259, -8.017], [-4.028, 4.171, -7.983], [-16.01, 4.186, -7.935], [-14.025, 1.417, -6.011], [-10.018, 1.417, -6.011], [-6.011, 1.417, -6.011], [-2.004, 1.417, -6.011], [-12.022, 0.0, -6.011], [-8.014, 0.0, -6.011], [-4.007, 0.0, -6.011], [0.0, 0.0, -6.011], [-12.022, 4.25, -4.007], [-8.014, 4.25, -4.007], [-4.007, 4.25, -4.007], [0.0, 4.25, -4.007], [-10.018, 2.834, -4.007], [-6.011, 2.834, -4.007], [-2.004, 2.834, -4.007], [-14.025, 2.834, -4.007], [-10.018, 1.417, -2.004], [-6.011, 1.417, -2.004], [-2.004, 1.417, -2.004], [-14.025, 1.417, -2.004], [-8.014, 0.0, -2.004], [-4.007, 0.0, -2.004], [0.0, 0.0, -2.004], [-12.022, 0.0, -2.004], [-8.014, 4.25, 0.0], [-4.007, 4.25, 0.0], [0.0, 4.25, 0.0], [-12.022, 4.25, 0.0], [-6.011, 2.834, 0.0], [-2.004, 2.834, 0.0], [-14.025, 2.834, 0.0], [-10.018, 2.834, 0.0], [-6.011, 1.417, 2.004], [-2.004, 1.417, 2.004], [-14.025, 1.417, 2.004], [-10.018, 1.417, 2.004], [-4.007, 0.0, 2.004], [0.0, 0.0, 2.004], [-12.022, 0.0, 2.004], [-8.014, 0.0, 2.004], [-4.007, 4.25, 4.007], [0.0, 4.25, 4.007], [-12.022, 4.25, 4.007], [-8.014, 4.25, 4.007], [-2.004, 2.834, 4.007], [-14.025, 2.834, 4.007], [-10.018, 2.834, 4.007], [-6.011, 2.834, 4.007], [-2.004, 1.417, 6.011], [-14.025, 1.417, 6.011], [-10.018, 1.417, 6.011], [-6.011, 1.417, 6.011], [0.0, 0.0, 6.011], [-12.022, 0.0, 6.011], [-8.014, 0.0, 6.011], [-4.007, 0.0, 6.011], [0.001, 4.137, 7.944], [-12.01, 4.279, 8.081], [-4.018, 4.281, 8.082], [-8.014, 4.304, 8.086], [-10.014, 2.909, 7.947], [-6.011, 2.909, 7.948], [-2.058, 2.783, 8.028], [-13.97, 2.782, 8.028], [0.003, 0.228, 9.531], [-12.059, 0.158, 9.989], [-3.959, 0.153, 9.998], [-14.062, 1.438, 10.015], [-10.004, 1.508, 9.985], [-1.96, 1.438, 10.014], [-6.015, 1.508, 9.984], [-8.008, 5.783, 10.032], [-9.825, 2.177, 12.31], [-6.186, 2.179, 12.308], [-8.01, 5.161, 12.559], [-4.554, 5.21, 12.701], [-11.459, 5.207, 12.71], [0.005, 5.557, 12.826], [-13.213, 2.437, 12.918], [-2.799, 2.447, 12.918], [-6.359, 4.144, 14.447], [-9.654, 4.14, 14.454], [-8.006, 1.385, 14.526], [-14.511, 1.182, 14.695], [-1.497, 1.188, 14.693], [-11.289, 1.402, 14.625], [-4.722, 1.406, 14.619], [-12.863, 4.187, 14.755], [-3.146, 4.194, 14.755], [-16.016, 3.896, 14.784], [-8.005, 3.216, 16.972], [-9.606, 0.342, 16.976], [-6.402, 0.348, 16.972], [-4.85, 3.208, 17.069], [-11.158, 3.196, 17.081], [-12.784, 0.357, 17.15], [-3.222, 0.37, 17.145], [-16.019, 0.239, 17.194], [-14.384, 3.1, 17.205], [-1.622, 3.107, 17.202], [-3.209, 4.141, 19.682], [-1.59, 1.283, 19.704], [-6.412, 4.17, 19.615], [-4.814, 1.329, 19.647], [-9.594, 4.16, 19.633], [-8.005, 1.33, 19.607], [-12.787, 4.119, 19.699], [-11.189, 1.308, 19.671], [-16.012, 4.111, 19.724], [-14.406, 1.268, 19.713], [-3.204, 0.366, 22.182], [-1.603, 3.194, 22.208], [-6.41, 0.34, 22.128], [-4.803, 3.192, 22.157], [-9.593, 0.306, 22.153], [-8.003, 3.146, 22.134], [-12.789, 0.31, 22.187], [-11.186, 3.135, 22.186], [-16.031, 0.354, 22.218], [-14.398, 3.169, 22.201]]}, "structure_relaxed_in_r2scan": {"lattice_angstrom": [[0.0, 5.667, 0.0], [-16.029, 0.0, 0.0], [0.515, -0.047, 43.607]], "species": ["Hf", "Hf", "Hf", "Hf", "Hf", "Hf", "Hf", "Hf", "Hf", "Hf", "Hf", "Hf", "Hf", "Hf", "Hf", "Hf", "Hf", "Hf", "Hf", "Hf", "Se", "Se", "Se", "Se", "Se", "Se", "Zn", "Zn", "Zn", "Zn", "Se", "Zn", "Se", "Se", "Se", "Se", "Se", "Se", "Zn", "Zn", "Zn", "Zn", "Zn", "Zn", "Zn", "Zn", "Se", "Se", "Se", "Se", "Se", "Se", "Se", "Se", "Zn", "Zn", "Zn", "Zn", "Se", "Se", "Se", "Se", "Zn", "Zn", "Zn", "Zn", "Se", "Se", "Se", "Se", "Zn", "Zn", "Zn", "Zn", "Se", "Se", "Se", "Se", "Zn", "Zn", "Zn", "Zn", "Se", "Se", "Se", "Se", "Zn", "Zn", "Zn", "Zn", "Se", "Se", "Se", "Se", "Zn", "Zn", "Zn", "Zn", "Se", "Se", "Se", "Se", "Zn", "Zn", "Zn", "Zn", "Se", "Se", "Se", "Se", "Zn", "Zn", "Zn", "Zn", "Zn", "Zn", "Zn", "Se", "Se", "Se", "Se", "Zn", "Zn", "Zn", "Se", "Se", "Se", "Se", "Se", "Se", "Hf", "Hf", "Hf", "Hf", "Hf", "Hf", "Hf", "Hf", "Hf", "Hf", "Hf", "Hf", "Hf", "Hf", "Hf", "Hf", "Hf", "Hf", "Hf", "Hf", "Hf", "Hf", "Hf", "Hf", "Hf", "Hf", "Hf", "Hf", "Hf", "Hf", "Hf", "Hf", "Hf", "Hf", "Hf", "Hf", "Hf", "Hf", "Hf", "Hf"], "cartesian_positions_angstrom": [[-5.312, 1.374, -18.894], [-6.989, 4.14, -18.911], [-0.502, 4.189, -18.853], [-14.908, 1.336, -18.887], [-3.695, 4.384, -18.851], [-2.194, 1.537, -18.824], [-8.516, 1.396, -18.826], [-13.287, 4.145, -18.826], [-10.096, 4.119, -18.82], [-11.722, 1.349, -18.788], [-6.88, 0.28, -16.54], [-0.577, 0.47, -16.487], [-14.958, 3.177, -16.452], [-5.285, 3.295, -16.47], [-13.361, 0.315, -16.435], [-10.076, 0.262, -16.409], [-2.231, 3.433, -16.361], [-8.454, 3.187, -16.316], [-11.679, 3.22, -16.315], [-3.69, 0.564, -16.357], [-15.148, 5.049, -14.679], [-6.535, 1.943, -14.578], [-13.411, 2.177, -14.465], [-4.024, 4.438, -14.464], [-1.777, 1.664, -14.422], [-10.023, 2.048, -14.374], [-11.758, 5.261, -14.157], [-8.352, 5.26, -14.15], [-1.537, 2.319, -12.082], [-14.042, 2.996, -12.004], [-7.898, 4.317, -12.03], [-9.916, 3.065, -11.893], [-12.006, 4.363, -11.928], [-0.121, 4.178, -11.884], [-6.029, 1.581, -10.202], [-14.071, 1.408, -10.08], [-10.001, 1.488, -10.031], [-2.058, 1.272, -9.991], [-7.95, 5.76, -10.091], [-12.004, 5.785, -9.944], [0.003, 5.538, -9.916], [-4.232, 0.269, -9.547], [-6.114, 2.76, -8.091], [-13.991, 2.796, -8.045], [-1.984, 2.82, -8.041], [-9.988, 2.876, -8.009], [-8.012, 4.311, -8.046], [-12.024, 4.265, -8.016], [-4.039, 4.17, -7.976], [-16.009, 4.189, -7.928], [-14.025, 1.417, -6.011], [-10.018, 1.417, -6.011], [-6.011, 1.417, -6.011], [-2.004, 1.417, -6.011], [-12.022, 0.0, -6.011], [-8.014, 0.0, -6.011], [-4.007, 0.0, -6.011], [0.0, 0.0, -6.011], [-12.022, 4.25, -4.007], [-8.014, 4.25, -4.007], [-4.007, 4.25, -4.007], [0.0, 4.25, -4.007], [-10.018, 2.834, -4.007], [-6.011, 2.834, -4.007], [-2.004, 2.834, -4.007], [-14.025, 2.834, -4.007], [-10.018, 1.417, -2.004], [-6.011, 1.417, -2.004], [-2.004, 1.417, -2.004], [-14.025, 1.417, -2.004], [-8.014, 0.0, -2.004], [-4.007, 0.0, -2.004], [0.0, 0.0, -2.004], [-12.022, 0.0, -2.004], [-8.014, 4.25, 0.0], [-4.007, 4.25, 0.0], [0.0, 4.25, 0.0], [-12.022, 4.25, 0.0], [-6.011, 2.834, 0.0], [-2.004, 2.834, 0.0], [-14.025, 2.834, 0.0], [-10.018, 2.834, 0.0], [-6.011, 1.417, 2.004], [-2.004, 1.417, 2.004], [-14.025, 1.417, 2.004], [-10.018, 1.417, 2.004], [-4.007, 0.0, 2.004], [0.0, 0.0, 2.004], [-12.022, 0.0, 2.004], [-8.014, 0.0, 2.004], [-4.007, 4.25, 4.007], [0.0, 4.25, 4.007], [-12.022, 4.25, 4.007], [-8.014, 4.25, 4.007], [-2.004, 2.834, 4.007], [-14.025, 2.834, 4.007], [-10.018, 2.834, 4.007], [-6.011, 2.834, 4.007], [-2.004, 1.417, 6.011], [-14.025, 1.417, 6.011], [-10.018, 1.417, 6.011], [-6.011, 1.417, 6.011], [0.0, 0.0, 6.011], [-12.022, 0.0, 6.011], [-8.014, 0.0, 6.011], [-4.007, 0.0, 6.011], [-0.0, 4.131, 7.923], [-12.013, 4.274, 8.065], [-4.016, 4.276, 8.067], [-8.014, 4.3, 8.076], [-10.015, 2.903, 7.964], [-6.012, 2.903, 7.963], [-2.058, 2.78, 8.036], [-13.973, 2.78, 8.036], [0.001, 0.222, 9.51], [-12.069, 0.169, 9.963], [-3.959, 0.162, 9.977], [-14.073, 1.437, 10.012], [-10.01, 1.505, 9.987], [-1.955, 1.434, 10.008], [-6.017, 1.505, 9.985], [-8.013, 5.776, 10.032], [-9.839, 2.171, 12.324], [-6.187, 2.174, 12.319], [-8.01, 5.17, 12.575], [-4.583, 5.179, 12.704], [-11.432, 5.18, 12.713], [0.008, 5.701, 12.843], [-13.183, 2.434, 12.916], [-2.827, 2.431, 12.913], [-6.375, 4.115, 14.502], [-9.64, 4.114, 14.508], [-8.008, 1.382, 14.562], [-14.503, 1.217, 14.763], [-1.507, 1.22, 14.765], [-11.312, 1.377, 14.644], [-4.702, 1.379, 14.635], [-12.86, 4.182, 14.794], [-3.152, 4.184, 14.785], [-16.02, 4.031, 14.837], [-8.004, 3.226, 16.999], [-9.628, 0.317, 16.978], [-6.386, 0.319, 16.974], [-4.86, 3.185, 17.085], [-11.151, 3.178, 17.094], [-12.79, 0.383, 17.176], [-3.227, 0.384, 17.167], [-16.017, 0.267, 17.228], [-14.402, 3.109, 17.206], [-1.614, 3.122, 17.204], [-3.223, 4.124, 19.701], [-1.6, 1.287, 19.736], [-6.412, 4.16, 19.649], [-4.838, 1.329, 19.675], [-9.604, 4.154, 19.662], [-8.013, 1.307, 19.634], [-12.788, 4.112, 19.711], [-11.179, 1.306, 19.691], [-16.016, 4.126, 19.759], [-14.412, 1.283, 19.753], [-3.22, 0.374, 22.16], [-1.608, 3.216, 22.19], [-6.424, 0.355, 22.137], [-4.807, 3.206, 22.177], [-9.593, 0.327, 22.157], [-8.011, 3.156, 22.134], [-12.78, 0.332, 22.187], [-11.192, 3.156, 22.182], [-16.044, 0.376, 22.221], [-14.404, 3.206, 22.199]]}}, {"contact_face": "(0001)", "contact_strains_percent": [2.3, -6.0], "area_angstrom2": 68.1, "formula": "Hf55Se46Zn39", "electron_barrier_eV": 0.4, "hole_barrier_eV": 1.89, "interface_energy_J_per_m2": -0.17, "rough_electron_barriers_at_the_semiconductors_upper_and_lower_faces_from_the_field_in_its_middle_eV": [0.58, 0.23], "k_mesh": [6, 2, 1], "largest_force_eV_per_angstrom": 0.065, "relaxation_settled": true, "thickest_mixed_layer_angstrom": 2.7, "contact_atoms": 55, "contact_atoms_over_3.6_angstrom_from_the_semiconductors": 36, "structure_from_the_learned_potential": {"lattice_angstrom": [[0.0, 5.667, 0.0], [-12.022, 0.0, 0.0], [2.493, -2.341, 46.831]], "species": ["Hf", "Hf", "Hf", "Hf", "Hf", "Hf", "Hf", "Hf", "Hf", "Hf", "Hf", "Hf", "Hf", "Hf", "Hf", "Hf", "Se", "Se", "Se", "Se", "Zn", "Se", "Zn", "Zn", "Se", "Se", "Se", "Zn", "Zn", "Se", "Se", "Se", "Zn", "Zn", "Zn", "Zn", "Zn", "Zn", "Se", "Se", "Se", "Se", "Se", "Se", "Zn", "Zn", "Zn", "Se", "Se", "Se", "Zn", "Zn", "Zn", "Se", "Se", "Se", "Zn", "Zn", "Zn", "Se", "Se", "Se", "Zn", "Zn", "Zn", "Se", "Se", "Se", "Zn", "Zn", "Zn", "Se", "Se", "Se", "Zn", "Zn", "Zn", "Se", "Se", "Se", "Zn", "Zn", "Zn", "Se", "Se", "Se", "Zn", "Zn", "Zn", "Zn", "Zn", "Zn", "Se", "Se", "Se", "Se", "Hf", "Se", "Se", "Se", "Hf", "Hf", "Hf", "Hf", "Hf", "Hf", "Se", "Zn", "Hf", "Hf", "Hf", "Hf", "Hf", "Hf", "Hf", "Hf", "Hf", "Hf", "Hf", "Hf", "Hf", "Hf", "Hf", "Hf", "Hf", "Hf", "Hf", "Hf", "Hf", "Hf", "Hf", "Hf", "Hf", "Hf", "Hf", "Hf", "Hf", "Hf", "Hf", "Hf"], "cartesian_positions_angstrom": [[-1.522, 1.179, -19.357], [-9.04, 4.011, -19.305], [-11.997, 4.029, -19.311], [-7.524, 1.306, -19.281], [-3.044, 4.174, -19.304], [-10.574, 1.194, -19.292], [-6.012, 4.24, -19.234], [-4.559, 1.45, -19.165], [-1.588, 2.936, -16.993], [-9.002, 5.747, -16.92], [-7.406, 3.144, -16.799], [-0.077, 5.647, -16.794], [-3.13, 0.362, -16.807], [-10.528, 2.793, -16.761], [-4.47, 3.274, -16.598], [-6.065, 0.275, -16.571], [-0.341, 1.806, -15.003], [-10.435, 4.669, -14.98], [-2.108, 4.518, -14.981], [-8.609, 1.809, -14.919], [-7.809, 4.885, -14.458], [-5.117, 1.826, -14.41], [-4.608, 5.032, -14.317], [-5.925, 2.754, -12.1], [-7.946, 4.18, -12.097], [-0.004, 4.413, -12.074], [-4.055, 4.308, -11.995], [-10.093, 3.131, -11.652], [-1.946, 3.18, -11.611], [-6.027, 1.425, -10.074], [-9.994, 1.383, -10.027], [-2.021, 1.412, -10.006], [-7.974, 5.641, -10.069], [-0.003, 5.655, -9.999], [-4.051, 5.7, -9.972], [-6.021, 2.831, -8.011], [-10.008, 2.822, -7.997], [-1.998, 2.838, -7.981], [-8.014, 4.257, -8.051], [-4.013, 4.246, -8.021], [-12.014, 4.245, -8.008], [-2.004, 1.417, -6.011], [-10.018, 1.417, -6.011], [-6.011, 1.417, -6.011], [0.0, 0.0, -6.011], [-8.014, 0.0, -6.011], [-4.007, 0.0, -6.011], [0.0, 4.25, -4.007], [-8.014, 4.25, -4.007], [-4.007, 4.25, -4.007], [-10.018, 2.834, -4.007], [-6.011, 2.834, -4.007], [-2.004, 2.834, -4.007], [-10.018, 1.417, -2.004], [-6.011, 1.417, -2.004], [-2.004, 1.417, -2.004], [-8.014, 0.0, -2.004], [-4.007, 0.0, -2.004], [0.0, 0.0, -2.004], [-8.014, 4.25, 0.0], [-4.007, 4.25, 0.0], [0.0, 4.25, 0.0], [-6.011, 2.834, 0.0], [-2.004, 2.834, 0.0], [-10.018, 2.834, 0.0], [-6.011, 1.417, 2.004], [-2.004, 1.417, 2.004], [-10.018, 1.417, 2.004], [-4.007, 0.0, 2.004], [0.0, 0.0, 2.004], [-8.014, 0.0, 2.004], [-4.007, 4.25, 4.007], [0.0, 4.25, 4.007], [-8.014, 4.25, 4.007], [-2.004, 2.834, 4.007], [-10.018, 2.834, 4.007], [-6.011, 2.834, 4.007], [-2.004, 1.417, 6.011], [-10.018, 1.417, 6.011], [-6.011, 1.417, 6.011], [0.0, 0.0, 6.011], [-8.014, 0.0, 6.011], [-4.007, 0.0, 6.011], [-8.011, 4.22, 8.019], [-3.98, 4.221, 8.015], [-0.025, 4.279, 8.057], [-10.059, 2.934, 7.901], [-5.984, 2.796, 8.025], [-1.977, 2.759, 8.076], [-7.935, 0.221, 9.717], [-3.952, 0.326, 9.633], [-0.116, 5.744, 9.998], [-10.01, 1.522, 10.027], [-5.994, 1.49, 10.057], [-1.999, 1.563, 10.19], [-11.932, 4.62, 12.315], [-10.181, 0.753, 12.511], [-8.16, 4.831, 12.697], [-3.234, 5.122, 13.002], [-5.313, 2.298, 13.114], [-9.93, 3.565, 14.505], [-1.276, 5.938, 14.561], [-6.695, 3.658, 14.776], [-8.005, 0.946, 14.803], [-3.367, 3.251, 14.858], [-4.78, 0.51, 14.901], [-0.667, 3.384, 15.185], [-10.665, 0.794, 15.168], [-8.177, 4.675, 17.163], [-11.134, 4.687, 17.239], [-5.035, 4.473, 17.301], [-6.483, 1.717, 17.308], [-0.516, 1.752, 17.331], [-2.092, 4.625, 17.347], [-9.482, 1.896, 17.413], [-3.493, 1.686, 17.417], [-3.546, 3.495, 19.921], [-2.019, 0.666, 19.915], [-6.568, 3.488, 19.862], [-5.03, 0.652, 19.909], [-9.554, 3.556, 19.873], [-8.022, 0.664, 19.878], [-0.529, 3.501, 19.838], [-11.041, 0.686, 19.852], [-3.531, 1.756, 22.464], [-2.035, 4.587, 22.447], [-6.536, 1.755, 22.426], [-5.044, 4.582, 22.438], [-9.543, 1.749, 22.415], [-8.041, 4.578, 22.408], [-0.523, 1.762, 22.431], [-11.056, 4.592, 22.405], [-3.529, 3.532, 25.012], [-2.033, 0.686, 25.003], [-6.534, 3.491, 24.971], [-5.027, 0.676, 24.982], [-9.55, 3.477, 24.946], [-8.038, 0.641, 24.951], [-0.548, 3.515, 24.952], [-11.05, 0.667, 24.951]]}, "structure_relaxed_in_r2scan": {"lattice_angstrom": [[0.0, 5.667, 0.0], [-12.022, 0.0, 0.0], [2.539, -2.18, 46.91]], "species": ["Hf", "Hf", "Hf", "Hf", "Hf", "Hf", "Hf", "Hf", "Hf", "Hf", "Hf", "Hf", "Hf", "Hf", "Hf", "Hf", "Se", "Se", "Se", "Se", "Zn", "Se", "Zn", "Zn", "Se", "Se", "Se", "Zn", "Zn", "Se", "Se", "Se", "Zn", "Zn", "Zn", "Zn", "Zn", "Zn", "Se", "Se", "Se", "Se", "Se", "Se", "Zn", "Zn", "Zn", "Se", "Se", "Se", "Zn", "Zn", "Zn", "Se", "Se", "Se", "Zn", "Zn", "Zn", "Se", "Se", "Se", "Zn", "Zn", "Zn", "Se", "Se", "Se", "Zn", "Zn", "Zn", "Se", "Se", "Se", "Zn", "Zn", "Zn", "Se", "Se", "Se", "Zn", "Zn", "Zn", "Se", "Se", "Se", "Zn", "Zn", "Zn", "Zn", "Zn", "Zn", "Se", "Se", "Se", "Se", "Hf", "Se", "Se", "Se", "Hf", "Hf", "Hf", "Hf", "Hf", "Hf", "Se", "Zn", "Hf", "Hf", "Hf", "Hf", "Hf", "Hf", "Hf", "Hf", "Hf", "Hf", "Hf", "Hf", "Hf", "Hf", "Hf", "Hf", "Hf", "Hf", "Hf", "Hf", "Hf", "Hf", "Hf", "Hf", "Hf", "Hf", "Hf", "Hf", "Hf", "Hf", "Hf", "Hf"], "cartesian_positions_angstrom": [[-1.578, 1.079, -19.394], [-9.062, 3.928, -19.403], [-12.011, 3.956, -19.347], [-7.506, 1.294, -19.256], [-3.122, 4.115, -19.283], [-10.635, 1.147, -19.36], [-6.018, 4.364, -19.11], [-4.603, 1.535, -19.025], [-1.616, 2.893, -17.015], [-9.047, 5.729, -17.002], [-7.508, 3.25, -16.87], [-0.086, 5.604, -16.886], [-3.102, 0.362, -16.807], [-10.564, 2.739, -16.846], [-4.575, 3.347, -16.531], [-6.13, 0.501, -16.441], [-0.354, 1.733, -15.022], [-10.354, 4.589, -15.021], [-2.197, 4.433, -14.979], [-8.412, 1.747, -14.943], [-7.719, 4.84, -14.467], [-4.855, 1.824, -14.267], [-4.729, 4.983, -14.254], [-5.874, 2.706, -12.116], [-7.911, 4.168, -12.091], [0.01, 4.402, -12.093], [-4.055, 4.334, -11.929], [-10.064, 3.148, -11.655], [-1.957, 3.19, -11.639], [-6.022, 1.433, -10.032], [-9.984, 1.381, -10.028], [-1.998, 1.424, -9.997], [-7.955, 5.638, -10.095], [0.003, 5.647, -10.035], [-4.04, 5.724, -9.952], [-6.022, 2.85, -8.011], [-10.003, 2.818, -8.013], [-1.986, 2.844, -7.991], [-8.018, 4.265, -8.044], [-4.002, 4.249, -7.998], [-12.003, 4.253, -8.007], [-2.004, 1.417, -6.011], [-10.018, 1.417, -6.011], [-6.011, 1.417, -6.011], [0.0, 0.0, -6.011], [-8.014, 0.0, -6.011], [-4.007, 0.0, -6.011], [0.0, 4.25, -4.007], [-8.014, 4.25, -4.007], [-4.007, 4.25, -4.007], [-10.018, 2.834, -4.007], [-6.011, 2.834, -4.007], [-2.004, 2.834, -4.007], [-10.018, 1.417, -2.004], [-6.011, 1.417, -2.004], [-2.004, 1.417, -2.004], [-8.014, 0.0, -2.004], [-4.007, 0.0, -2.004], [0.0, 0.0, -2.004], [-8.014, 4.25, 0.0], [-4.007, 4.25, 0.0], [0.0, 4.25, 0.0], [-6.011, 2.834, 0.0], [-2.004, 2.834, 0.0], [-10.018, 2.834, 0.0], [-6.011, 1.417, 2.004], [-2.004, 1.417, 2.004], [-10.018, 1.417, 2.004], [-4.007, 0.0, 2.004], [0.0, 0.0, 2.004], [-8.014, 0.0, 2.004], [-4.007, 4.25, 4.007], [0.0, 4.25, 4.007], [-8.014, 4.25, 4.007], [-2.004, 2.834, 4.007], [-10.018, 2.834, 4.007], [-6.011, 2.834, 4.007], [-2.004, 1.417, 6.011], [-10.018, 1.417, 6.011], [-6.011, 1.417, 6.011], [0.0, 0.0, 6.011], [-8.014, 0.0, 6.011], [-4.007, 0.0, 6.011], [-8.012, 4.222, 8.016], [-3.983, 4.219, 8.01], [-0.021, 4.26, 8.023], [-10.045, 2.906, 7.951], [-5.994, 2.792, 8.046], [-1.98, 2.758, 8.092], [-7.962, 0.148, 9.834], [-3.956, 0.308, 9.682], [-0.112, 5.686, 10.0], [-10.03, 1.487, 10.019], [-6.012, 1.461, 10.036], [-1.977, 1.536, 10.17], [-11.856, 4.436, 12.201], [-10.172, 0.661, 12.5], [-8.087, 4.824, 12.611], [-3.209, 5.141, 12.914], [-5.416, 2.25, 13.104], [-9.834, 3.604, 14.544], [-1.123, 5.757, 14.389], [-6.678, 3.661, 14.83], [-7.981, 0.954, 14.723], [-3.411, 3.279, 14.828], [-4.697, 0.496, 14.876], [-0.688, 3.364, 15.204], [-10.642, 0.884, 15.125], [-8.202, 4.72, 17.148], [-11.147, 4.77, 17.153], [-5.031, 4.46, 17.297], [-6.467, 1.605, 17.25], [-0.52, 1.749, 17.275], [-2.123, 4.623, 17.391], [-9.445, 1.927, 17.435], [-3.549, 1.731, 17.468], [-3.565, 3.571, 19.955], [-2.012, 0.768, 19.91], [-6.603, 3.528, 19.794], [-5.037, 0.701, 19.908], [-9.582, 3.699, 19.824], [-7.996, 0.708, 19.854], [-0.5, 3.485, 19.752], [-11.1, 0.707, 19.801], [-3.529, 1.752, 22.529], [-2.037, 4.598, 22.477], [-6.537, 1.823, 22.425], [-5.067, 4.589, 22.437], [-9.567, 1.737, 22.408], [-8.03, 4.59, 22.408], [-0.523, 1.79, 22.452], [-11.082, 4.643, 22.452], [-3.538, 3.568, 25.068], [-2.037, 0.698, 25.069], [-6.526, 3.596, 24.989], [-5.022, 0.723, 24.968], [-9.544, 3.533, 24.915], [-8.052, 0.722, 24.926], [-0.575, 3.555, 24.973], [-11.054, 0.767, 24.984]]}}], "notes_on_the_results": {"notes": ["in cells 1, 2 and 3 the two interfaces together are rich in the semiconductor's anions, as the search could choose among a face's endings and add atoms; a real contact with fewer to draw on could have another barrier", "in 2 of its 3 cells the two crystals have mixed, so the interface isn't abrupt: the barrier there is that of the mixed layer found, and not of the contact's own crystal and face, and the interface energy includes the heat of that reaction, as far as this thin cell and short search let it go", "the search could add or remove atoms at the chemical potentials given, as if from a reservoir, and the interface energy includes what that gained; had the two crystals been their only source, with pure elements left over, the same cells would give 0.40 J/m², or less if those elements reacted in turn", "the calculated gap is 0.2 to 0.4 eV narrower than the measured one"]}, "run_times": ["structure search with the learned potential PET-MAD, 4 runs (140 to 170 atoms): 794 to 901 s each on 16 vCPUs (AMD EPYC, Intel Xeon).", "r²SCAN relaxation in our DFT code, 2 runs (170 atoms): 324 to 656 s each on 60 vCPUs (AMD EPYC).", "r²SCAN single point in our DFT code (170 atoms): 1,893 s on 60 vCPUs (AMD EPYC).", "r²SCAN single point in our DFT code, 2 runs (140 to 170 atoms): 219 to 316 s each on 60 vCPUs (AMD EPYC).", "r²SCAN relaxation in our DFT code (140 atoms): 625 s on 16 vCPUs (Intel Xeon)."]}